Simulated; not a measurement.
{"formula": "Na2Ni2CoO6", "space_group": "C2/m", "property": "refractive index and optical absorption", "method": {"name": "r²SCAN+U by independent particles, moved to HSE06's gap, without excitons, local fields, phonons or spin–orbit coupling", "program": "dft", "known_error": "We have no test on magnets, and in our tests on 54 other crystals with direct gaps over 1.2 eV, it missed the refractive index measured below the gap by 3% on average."}, "notes": ["The onsets share the error of HSE06's gap. In our tests on 44 magnetic insulators of 3d metals, HSE06 missed the measured gap, mostly an edge of absorption, by 0.7 eV on average, and was usually too wide.", "The remaining notes are on the crystal's structure and ground state.", "In our tests on oxides, the gap in r²SCAN with a U missed measured ones by 0.5 eV on average, and was about as often too wide as too narrow.", "r²SCAN+U can choose the wrong magnetic order, or give one to a crystal that really has none."], "caution": "Some of these results are doubtful; see the notes after them.", "structure": {"cell": {"a": 5.127, "b": 8.354, "c": 5.675, "beta": 109.23}, "sites": [["Na", "4g", 0, 0.1722, 0], ["Ni", "4h", 0, 0.3338, 0.5], ["Co", "2c", 0, 0, 0.5], ["O", "4i", 0.2612, 0, 0.3213], ["O", "8j", 0.212, 0.1652, 0.6894]], "relaxed_in": "r²SCAN+U (U = 2.4 eV on Ni and 2.3 eV on Co)", "starting_structure": "a calculated one from the Alexandria database"}, "values": {"refractive_index_at_long_wavelengths": 2.34, "electronic_permittivity": 5.47, "refractive_index_at_589_nm": 2.59, "refractive_index_at_589_nm_by_polarisation": {"at 3° from c": 2.1, "nearly perpendicular to the bc plane": 2.61, "along b": 2.98}, "birefringence_at_long_wavelengths": 0.615, "birefringence_at_589_nm": 0.882, "abbe_number": null, "onset_of_direct_absorption_at_1_per_μm_eV": 2.41, "onset_above_band_gap_eV": 0.11, "onset_of_direct_absorption_at_10_per_μm_eV": 2.63, "direct_absorption_at_589_nm_per_μm": 0, "efficiency_of_an_ideal_solar_cell_0.5_μm_thick_by_direct_absorption_percent": 13.6}, "ground_state": {"method": "r²SCAN+U", "program": "dft", "energy_above_hull_meV_per_atom": 24, "magnetic_order": "antiferromagnetic", "kind_of_order_is_decided_in_this_method": false}, "notes_on_the_results": {"notes": ["Every transition is moved up by 1.47 eV, which makes the least direct gap 2.38 eV, as in HSE06. The band gap in HSE06 is 2.30 eV, and without phonons nothing is absorbed between the two.", "The transition across r²SCAN+U's least direct gap is forbidden or nearly so: its Kane energy 2|p|²/m is under 0.01 eV. The first transition at that point whose mean Kane energy is 1 eV or more lies 2.72 eV higher.", "Some polarisation reaches 1 per μm at 2.39 eV, and at 2.82 eV all of them do, a spread of 0.44 eV. The first polarisation lies along a and the last nearly perpendicular to the ab plane, 86° apart.", "Up to 9 eV, the mean ε₂, smoothed by 0.1 eV, has 5 peaks, of which the lowest in energy and the most prominent are 3.1 at 2.8 eV, 7.6 at 4.2 eV, 7.9 at 5.1 eV and 7.8 at 5.6 eV.", "The mean index rises by 0.4113 from 656 to 486 nm, for an Abbe number of 3.9, which doesn't count, since the crystal absorbs at or near those wavelengths.", "Sunlight (AM1.5G) offers 9.0 mA/cm² above the band gap of 2.30 eV, of which a film 500 nm thick on a mirror, with no reflection at its front, absorbs 7.4 by direct transitions. With only the radiative loss of a perfect absorber with that gap, a film's efficiency would be 13.6%. That is as uncertain as the absorption near the edge.", "The shift exceeds the gap that it corrects, so the strength of the absorption near the edge is uncertain. Where that absorption is strong, the index is uncertain too, even at long wavelengths. In a magnet one shift for all transitions is crude, and those within an ion's own shell, which colour many such crystals, are missing.", "The remaining notes are on the crystal's structure and ground state.", "The crystal lies 24 meV per atom above another structure of this formula, one from Alexandria in space group C2, which starts out like this one and relaxes to a lower minimum that is 2% smaller in volume."]}, "run_times": {"this_property": ["HSE06 single point with band energies (22 atoms, 36 k-points, bands at 7 k-points, spin-polarised): 2.4 min on 16 vCPUs (Intel Xeon).", "r²SCAN+U single point with independent-particle optics (22 atoms, 192 k-points, 193 bands, k·p interpolation between the k-points, spin-polarised): 2.4 min on 16 vCPUs (Intel Xeon).", "r²SCAN+U single point with independent-particle optics (22 atoms, 192 k-points, 1 k-point for the optics, 58 empty bands, spin-polarised): 84 s on 16 vCPUs (Intel Xeon).", "Together these used 99 vCPU-minutes."]}}